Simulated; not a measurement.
{"formula": "MgCuAgAl", "space_group": "F-43m", "property": "optical response and colour of a metal", "method": {"name": "r²SCAN", "program": "dft", "known_error": "In our tests on 21 metals, its reflectance near 633 nm missed the measured one by 4 percentage points in the median, but by 19 to 28 in copper, TiN and AuAl₂, and in an earlier test by 38 in VN."}, "notes": ["The spectrum is that of independent particles, without local fields or spin–orbit coupling. The free electrons' damping isn't calculated, but taken as 0.1 eV. The transitions between bands are smeared by 0.1 eV, and their lifetimes, which would smooth peaks and dips, are left out.", "A reflectance is a flat surface's at normal incidence, and the colour is that of its mirror reflection in daylight. They and ε are means over polarisations. The film is free-standing and has that mean ε, and the sunlight is AM1.5G. The sphere is far smaller than the wavelength, and a value for a range is a mean over photon energy.", "r²SCAN puts the filled d bands of Cu and Ag too high, so any transitions from them begin too low, in a true metal by some tenths of an eV.", "The lowest plasmon is taken as the first energy at which ε₁ rises through zero with an ε₂ under 2, or under 5 if that zero is sharp. The strongest peak of energy loss can lie far higher. Over 8 eV ε₁ often grazes zero, so the plasmon can be many eV wide, and another zero could have counted. Its energy hasn't been tested against measurement."], "structure": {"cell": {"a": 6.266}, "sites": [["Mg", "4a", 0, 0, 0], ["Cu", "4c", 0.25, 0.25, 0.25], ["Ag", "4d", 0.75, 0.75, 0.75], ["Al", "4b", 0.5, 0.5, 0.5]], "relaxed_in": "r²SCAN", "starting_structure": "a calculated one from the Open Quantum Materials Database"}, "values": {"unscreened_plasma_energy_of_free_electrons_eV": 7.64, "lowest_plasmon_eV": 13.85, "interband_onset_eV": null, "reflectance_percent": {"450 nm": 75, "550 nm": 65, "633 nm": 59, "650 nm": 57}, "permittivity_at_633_nm": {"ε1": 6.0, "ε2": 33}, "interband_ε2": {"0.5 eV": 20, "0.75 eV": 9.0, "1 eV": 11, "1.25 eV": 5.6, "1.5 eV": 6.1, "2 eV": 33, "3 eV": 11, "5 eV": 3.5}, "colour_CIELAB": {"L*": 84, "a*": 0, "b*": -8, "C*": 8}, "sunlight_absorbed_by_an_opaque_piece_percent": 30, "daylight_through_a_10_nm_film_percent": 12, "absorption_of_a_small_sphere_in_water_um2_per_um3": {"400 to 700 nm": 8.6, "700 to 1350 nm": 7.1}, "mean_interband_ε2_from_800_to_2500_nm": 8.8}, "ground_state": {"method": "r²SCAN", "program": "dft", "energy_above_hull_meV_per_atom": 84, "magnetic_order": "none"}, "notes_on_the_results": {"notes": ["The mean ε₁ first rises through zero at 1.57 eV, but with an ε₂ of 8.3 that is too damped to count as a plasmon. The lowest zero that is sharp, or has little loss, is the plasmon at 13.85 eV.", "Up to 8 eV, the mean ε₂ of the transitions between bands has a local peak of 33 at 2.1 eV. It is already over 1 at 0.3 eV, the lowest energy that is looked at, so no onset is given. A clear window, in which it stays under 1 just above the plasmon, is looked for only where the plasmon lies under 5 eV.", "Between 0.5 and 5 eV, a small sphere of it in water absorbs with its most prominent peak at 1.52 eV, where its cross-section for each volume is 21 μm² per μm³ and ε is −3.3 + 7.8i. By 5 eV that cross-section has risen further, to 139. The sphere's plasmon needs ε₁ near −3.5 and a small ε₂."]}, "run_times": {"this_property": ["r²SCAN single point with independent-particle optics (4 atoms, 1,024 k-points, 46 bands, k·p interpolation between the k-points): 21 s on 4 vCPUs (Intel Xeon)."]}}